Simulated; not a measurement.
{"formula": "KLiSO4", "space_group": "P31c", "property": "relaxed structure and formation energy", "method": {"name": "r²SCAN", "program": "dft", "known_error": "On oxides and halides in our tests, it missed measured formation enthalpies by 0.07 eV per atom and volumes by 1% on average. Its competing phases and elements may have used any of our builds. Put on one zero, their energies agreed within 0.13 meV per atom in nine of ten, but about one magnetic run in fifty ended in another state."}, "notes": ["A learned potential took the relaxation's first steps, and DFT finished it. No distortion of lower symmetry was looked for, except any that an order of spins or orbitals brings, so the crystal may be unstable against one.", "The hull is built from a list of measured and predicted phases of these elements, in the same method. Most of those were relaxed by a learned potential and then loosely by DFT, which in a few left the potential's cell as it was.", "A label such as O1 counts that element's sites, in the structure's order.", "The formation energy is relative to bcc K, bcc Li, orthorhombic S₈ and O₂ molecules.", "The gap in r²SCAN is typically 20 to 30% too narrow, by our tests."], "structure": {"cell": {"a": 5.11, "c": 8.706}, "sites": [["K", "2a", 0, 0, 0], ["Li", "2b", "1/3", "2/3", 0.1872], ["S", "2b", "1/3", "2/3", 0.7984], ["O", "2b", "1/3", "2/3", 0.9685], ["O", "6c", 0.0575, 0.3945, 0.7432]], "relaxed_in": "r²SCAN", "before_relaxation": {"source": "a calculated one from the Materials Project", "space_group": "P31c", "cell": {"a": 5.214, "c": 8.813}, "sites": [["K", "2a", 0, 0, 0], ["Li", "2b", "1/3", "2/3", 0.1871], ["S", "2b", "1/3", "2/3", 0.7972], ["O", "2b", "1/3", "2/3", 0.9664], ["O", "6c", 0.0598, 0.3992, 0.7423]]}}, "values": {"formation_energy_eV_per_atom": -2.053, "energy_above_hull_meV_per_atom": 0, "cohesive_energy_eV_per_atom": 4.45, "band_gap_eV": 6.11, "gap_is_direct": true, "least_direct_gap_eV": 6.11, "density_g_per_cm3": 2.4, "volume_Å3_per_atom": 14.06, "magnetic_order": "none", "dimensions_of_bonding": 3, "is_polar": true, "nearest_neighbours_Å": {"S–O": 1.48, "Li–O": 1.9, "K–O": 2.84}, "neighbours": {"K": "9 O (3 at 2.84, 3 at 2.92 and 3 at 2.96 Å)", "Li": "4 O (1 at 1.90 and 3 at 1.92 Å) [LiO₄ tetrahedron, angles 105 to 114°]", "S": "4 O at 1.48 Å", "O1": "1 S at 1.48 Å, 1 Li at 1.90 Å and 3 K at 2.96 Å", "O2": "1 S at 1.48 Å, 1 Li at 1.92 Å and 2 K at 2.84 and 2.92 Å"}, "shortest_distances_of_other_pairs_Å": {"K–Li": 3.37}, "lowest_mixture_of_other_formulas": [{"formula": "K2SO4", "space_group": "Pnma", "share_of_atoms": 0.5, "formation_energy_eV_per_atom": -2.047, "structure_is_from": "the Materials Project"}, {"formula": "Li2SO4", "space_group": "P2_1/c", "share_of_atoms": 0.5, "formation_energy_eV_per_atom": -2.043, "structure_is_from": "the Materials Project"}], "energy_above_that_mixture_meV_per_atom": -8}, "measured": ["Measured on LiKSO4 (P63): density 2.393 g/cm³.", "Measured on LiKSO4 (hexagonal, P63): density 2.39 g/cm³.", "Measured on KLiSO4 (P63): volume 14.12 Å³/atom (diffraction)."], "notes_on_the_results": {"notes": ["Through its 4 O, Li shares corners with 4 S. Through its 4 O, S shares corners with 4 Li. That count leaves out K.", "Another structure of this formula, a measured one (COD 1521953) in space group P6_3, is level with the crystal, and has nearly the same volume.", "The relaxed crystal is itself among the listed phases, one from the Materials Project, and the Materials Project or the COD lists a sample in its space group.", "No moments survive from a start with parallel spins.", "The band gap is direct, at Γ."]}, "run_times": {"relaxation_and_ground_state": ["r²SCAN single point, 2 runs (14 atoms): 10 s (48 k-points, spin-polarised) and 14 s (320 k-points) on 4 vCPUs (AMD EPYC).", "r²SCAN relaxation (14 atoms, 48 k-points, 6 steps): 17 s on 4 vCPUs (AMD EPYC).", "r²SCAN single point with band energies, 2 runs (14 atoms, 48 k-points): 8 s (bands at 3 k-points) and 13 s (bands at 51 k-points) on 4 vCPUs (AMD EPYC).", "Together these used 4.1 vCPU-minutes."]}}